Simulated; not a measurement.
{"formula": "LuVO4", "space_group": "I4_1/amd", "property": "effective masses", "method": {"name": "r²SCAN without spin–orbit coupling or phonons, as the bare bands' conductivity masses, averaged over each edge's carriers at 300 K", "program": "The DFT code and BoltzTraP2 26.3.1"}, "notes": ["A carrier's mass is the harmonic mean over directions.", "The distance to the next band is the least at one k-point, among the states within 0.1 eV of the edge.", "r²SCAN puts lutetium's filled 4f level too high, so it may form the valence top here or mix into it, where a real crystal's doesn't.", "The remaining notes are on the crystal's structure and ground state.", "In our tests on thirteen oxides of pentavalent V, the gap in r²SCAN was from 13% narrower than the measured one to 30% wider, and more often wider."], "caution": "Some of these results are doubtful; see the notes after them.", "structure": {"origin_choice": 2, "cell": {"a": 7.017, "c": 6.214}, "sites": [["Lu", "4a", 0, 0.75, 0.125], ["V", "4b", 0, 0.25, 0.375], ["O", "16h", 0, 0.0632, 0.1995]], "relaxed_in": "r²SCAN", "starting_structure": "a measured one from the Crystallography Open Database"}, "values": {"electron_mass_mₑ": 1.2, "electron_masses_by_direction_mₑ": {"in the ab plane": 1.4, "along c": 1.0}, "electron_density_of_states_mass_mₑ": 1.2, "effective_density_of_conduction_states_at_300_K_per_cm3": 3.4e+19, "conduction_bottom_at": "Γ", "distance_to_the_next_conduction_band_eV": 0.5, "hole_mass_mₑ": 5.7, "hole_masses_by_direction_mₑ": {"in the ab plane": 5.0, "along c": 8.0}, "hole_density_of_states_mass_mₑ": 7.4, "effective_density_of_valence_states_at_300_K_per_cm3": 5e+20, "valence_top_at": "Γ", "distance_to_the_next_valence_band_eV": 0.03}, "ground_state": {"method": "r²SCAN", "program": "dft", "energy_above_hull_meV_per_atom": 0, "magnetic_order": "none"}, "notes_on_the_results": {"on_the_method": {"known_error": "We have no test on bands as narrow as its holes', whose masses depend strongly on the functional, and whose real carriers often hop as small polarons, while in our tests the electrons' masses of 12 semiconductors were 8% off HSE06's."}}, "run_times": {"this_property": ["r²SCAN single point with band energies, 2 runs (12 atoms, 4×4×4 k-mesh): 5 s (bands at 1 k-point) and 11 s (bands at 40 k-points) on 4 vCPUs (Intel Xeon).", "r²SCAN single point with band energies, 4 runs (12 atoms, 4×4×4 k-mesh): from 10 s (bands at 211 k-points) to 13 s (bands at 320 k-points) on 16 vCPUs, summing to 47 s.", "BoltzTraP2, band interpolation and Boltzmann transport (12 atoms, 7 bands, 448 irreducible k-points): 9 s on 4 vCPUs (AMD EPYC).", "Together these used 14 vCPU-minutes."]}}